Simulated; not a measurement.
{"formula": "IrMoSe4", "space_group": "P1", "property": "refractive index and optical absorption", "method": {"name": "r²SCAN+rVV10 by independent particles, moved to HSE06's gap, without excitons, local fields, phonons or spin–orbit coupling", "program": "dft", "known_error": "In our tests on 54 crystals with direct gaps over 1.2 eV, it missed the refractive index measured below the gap by 3% on average, while Abbe numbers were about a quarter too high, and absorption near the edge was often only half the measured."}, "notes": ["Local fields would lower the index and the absorption most for light polarised perpendicular to its layers. In our tests on four layered semiconductors, that index less the one within the layers was 0.2 to 0.6 too high, so a large birefringence may be half the real one, and a small one many times too small or of the wrong sign. If p, d or f levels of Ir form a band edge, spin–orbit coupling mixes them, which can brighten a weak or forbidden transition, though not one that parity forbids.", "The onsets share the error of HSE06's gap. In our tests on nine compounds of Pd, Pt or Ir without moments, none an oxide, fluoride or chloride, HSE06 missed the measured gap by 0.3 eV on average, either way.", "Coordinates of k are in the reciprocal axes of the conventional cell.", "The remaining notes are on the crystal's structure and ground state.", "With spin–orbit coupling a gap in r²SCAN+rVV10 is usually too narrow, so it needn't be nearer the real one than the gap without."], "caution": "Some of these results are doubtful; see the notes after them.", "values": {"refractive_index_at_long_wavelengths": 3.64, "electronic_permittivity": 13.4, "refractive_index_at_589_nm": 4.52, "refractive_index_at_589_nm_by_polarisation": {"perpendicular to the ac plane": 3.66, "along c": 4.76, "along a": 5.12}, "birefringence_at_long_wavelengths": 0.747, "birefringence_at_589_nm": 1.455, "abbe_number": null, "onset_of_direct_absorption_at_1_per_μm_eV": 1.36, "onset_above_band_gap_eV": 0.07, "onset_of_direct_absorption_at_10_per_μm_eV": 1.72, "direct_absorption_at_589_nm_per_μm": 19, "efficiency_of_an_ideal_solar_cell_0.5_μm_thick_by_direct_absorption_percent": 31.2}, "structure": {"cell": {"a": 5.898, "b": 6.656, "c": 6.965, "alpha": 74.71, "beta": 90, "gamma": 78.08}, "sites": [["Ir", "1a", 0, 0, 0], ["Ir", "1a", 0.0066, 0.9963, 0.5011], ["Mo", "1a", 0.4076, 0.9903, 0.7809], ["Mo", "1a", 0.4076, 0.9905, 0.2242], ["Se", "1a", 0.0617, 0.2664, 0.1824], ["Se", "1a", 0.0633, 0.2671, 0.6833], ["Se", "1a", 0.3468, 0.7027, 0.0755], ["Se", "1a", 0.3778, 0.7341, 0.567], ["Se", "1a", 0.5797, 0.1956, 0.4508], ["Se", "1a", 0.5926, 0.2189, 0.9447], ["Se", "1a", 0.8522, 0.7904, 0.3016], ["Se", "1a", 0.8526, 0.79, 0.8043]], "relaxed_in": "r²SCAN+rVV10", "starting_structure": "a calculated one from the Alexandria database"}, "ground_state": {"method": "r²SCAN+rVV10", "program": "dft", "energy_above_hull_meV_per_atom": 78, "magnetic_order": "none"}, "notes_on_the_results": {"notes": ["Every transition is moved up by 0.44 eV, which makes the least direct gap 1.35 eV, as in HSE06. The band gap in HSE06 is 1.29 eV, and without phonons nothing is absorbed between the two.", "The transition across r²SCAN+rVV10's least direct gap, at a point near k = (0.19, 0.22, −0.02), is weak: its Kane energy 2|p|²/m is 0.15 eV, as a mean over polarisations. The first transition at that point whose mean Kane energy is 1 eV or more lies 2.73 eV higher.", "The polarisations' onsets lie close together: their spread, from where one reaches 1 per μm to where all do, is 0.04 eV.", "Up to 8 eV, the mean ε₂, smoothed by 0.1 eV, has peaks of 14 at 2.5 eV and 15 at 4.6 eV.", "Light of 589 nm lies above the direct gap, so the index there is the real part of a complex one, which we haven't tested and which can change fast with the wavelength. The mean index doesn't rise from 656 nm to 486, where it is 4.28 and 3.94, so it has no Abbe number.", "The mean indices, the absorption, its onsets and the efficiency are from n and k averaged over the three principal polarisations, whose permittivities are the eigenvalues of the complex tensor. The electronic permittivity is the mean of those eigenvalues in the static limit, and so needn't be the mean index squared. At 589 nm the three polarisations have indices of 3.70, 4.76 and 5.09, and coefficients 4πk/λ of 12, 22 and 25 per μm. The principal polarisations aren't all linear here, so their indices differ from those of linear ones, which give the birefringence. Where the polarisations differ much, a real film or powder can be far from their mean, depending on its grains' size and orientation.", "Sunlight (AM1.5G) offers 36.1 mA/cm² above the band gap of 1.29 eV, of which a film 500 nm thick on a mirror, with no reflection at its front, absorbs 34.1 by direct transitions. With only the radiative loss of a perfect absorber with that gap, a film's efficiency would be 31.2%.", "Spin–orbit coupling, which is left out, narrows the least direct gap by 0.13 eV, and may move the onsets by as much.", "The remaining notes are on the crystal's structure and ground state.", "The crystal's relaxation began in space group Cm with 6 atoms in the primitive cell, and didn't keep that symmetry.", "At its size, the gap in r²SCAN+rVV10 is typically 20 to 40% too narrow, by our tests, and can be under half the real one."]}, "run_times": {"this_property": ["HSE06 single point with band energies (12 atoms, 64 k-points, bands at 7 k-points): 3.1 min on 16 vCPUs (Intel Xeon).", "HSE06 single point (12 atoms, 64 k-points): 9.6 min on 16 vCPUs (Intel Xeon).", "r²SCAN+rVV10 single point with independent-particle optics, 2 runs (12 atoms, 144 k-points): 7.4 min (1 k-point for the optics, 38 empty bands) and 44 min (69 empty bands, k·p interpolation between the k-points) on 4 vCPUs (Intel Xeon).", "Together these used 6.8 vCPU-hours."]}}